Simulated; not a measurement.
{"formula": "Cr4N", "space_group": "I4_1md", "property": "relaxed structure and formation energy", "method": {"name": "r²SCAN", "program": "dft", "known_error": "On magnetic metals in our tests, it missed measured formation enthalpies by 0.08 eV per atom and volumes by 2% on average. Its competing phases and elements may have used one too. Put on one zero, their energies agreed within 0.13 meV per atom in nine of ten, but about one magnetic run in fifty ended in another state."}, "notes": ["A learned potential took the relaxation's first steps, and DFT finished it. No distortion of lower symmetry was looked for, except any that an order of spins or orbitals brings, so the crystal may be unstable against one.", "The hull is built from a list of measured and predicted phases of these elements, in the same method. Most of those were relaxed by a learned potential and then loosely by DFT, which in a few left the potential's cell as it was.", "In our tests the cohesive energies of 22 transition metals missed by 0.4 eV per atom on average, and a compound carries its elements' errors in proportion.", "The states at the Fermi level are averaged over about 0.1 eV.", "A label such as Cr1 counts that element's sites, in the structure's order.", "The formation energy is relative to antiferromagnetic bcc Cr and N₂ molecules.", "r²SCAN can give a metal moments that are too large, or that the real one lacks, and can choose the wrong order.", "r²SCAN's large moments on Cr made several metals' volumes over 5% too large in our tests.", "r²SCAN puts the magnetic metals Cr, Fe and Co too low in energy beside many of their compounds, so this crystal's energy above the hull may be too high."], "structure": {"cell": {"a": 6.504, "c": 5.725}, "sites": [["Cr", "8b", 0, 0.2047, 0], ["Cr", "8b", 0, 0.2219, 0.5002], ["N", "4a", 0, 0, 0.7519]], "relaxed_in": "r²SCAN", "before_relaxation": {"source": "a calculated one from the Alexandria database", "space_group": "Fdd2", "cell": {"a": 8.594, "b": 9.336, "c": 5.283}, "sites": [["Cr", "16b", 0.1183, 0.1686, 0], ["Cr", "16b", 0.1223, 0.1707, 0.48], ["N", "8a", 0, 0, 0.4937]]}}, "values": {"formation_energy_eV_per_atom": -0.174, "energy_above_hull_meV_per_atom": 171, "cohesive_energy_eV_per_atom": 3.92, "band_gap_eV": 0.0, "states_at_fermi_level_per_eV_per_atom": 0.45, "unenhanced_sommerfeld_coefficient_mJ_per_K2_per_mol_of_atoms": 1.05, "density_g_per_cm3": 6.09, "volume_Å3_per_atom": 12.11, "magnetic_order": "antiferromagnetic", "kind_of_order_is_decided_in_this_method": true, "net_moment_μB_per_formula_unit": 0.0, "dimensions_of_bonding": 3, "is_polar": true, "nearest_neighbours_Å": {"Cr–N": 1.92}, "neighbours": {"Cr1": "2 N at 1.92 and 1.95 Å (133° apart) and 11 Cr at 2.66 to 2.87 Å", "Cr2": "1 N at 2.04 Å and 11 Cr at 2.66 to 2.89 Å", "N": "6 Cr (2 at 1.92, 2 at 1.95 and 2 at 2.04 Å) [NCr₆ octahedron]"}, "lowest_mixture_of_other_formulas": [{"formula": "Cr", "share_of_atoms": 0.6}, {"formula": "CrN", "space_group": "Fm-3m", "share_of_atoms": 0.4, "formation_energy_eV_per_atom": -0.862, "structure_is_from": "the Materials Project"}], "energy_above_that_mixture_meV_per_atom": 171}, "notes_on_the_results": {"notes": ["The crystal's relaxation began in space group Fdd2 with 10 atoms in the primitive cell, and ended within 0.03 Å of the higher symmetry of space group I4_1md.", "Another structure of this formula, one built by analogy with a form of Mn₄N, in space group Pm-3m, lies 40 meV per atom above the crystal."]}, "run_times": {"relaxation_and_ground_state": ["The learned potential PET-OMat, first guess at the structure, which DFT may not use (10 atoms): 10 s on 4 vCPUs (AMD EPYC).", "r²SCAN single point, 4 runs (10 atoms, spin-polarised): from 3.5 min (432 k-points, light settings) to 4.7 min (105 k-points) on 4 vCPUs (AMD EPYC), summing to 16 min.", "r²SCAN single point, 5 runs (10 atoms, spin-polarised, light settings): from 15 s to 2.3 min (both of those: 360 k-points) on one H100 GPU, summing to 6.1 min.", "r²SCAN single point, 8 runs (10 atoms, 360 k-points, spin-polarised, light settings): 1.8 to 6.2 min each on 16 vCPUs, summing to 26 min.", "r²SCAN relaxation, 4 runs (10 atoms, spin-polarised): from 33 s (7×7×7 k-mesh, 3 steps) to 4.3 min (360 k-points, 10 steps) on 4 vCPUs, summing to 8.5 min.", "r²SCAN relaxation, 6 runs (spin-polarised): from 25 s (10 atoms, 7×7×7 k-mesh, 6 steps) to 58 s (10 atoms, 7×7×7 k-mesh, 12 steps) on 16 vCPUs (AMD EPYC), summing to 4.8 min.", "r²SCAN single point, 51 runs: from 9 s to 2.9 min (both of those: 10 atoms, 360 k-points, spin-polarised, light settings) on 4 vCPUs, summing to 53 min.", "r²SCAN single point, with its SCF unconverged, 9 runs (10 atoms, 360 k-points, spin-polarised, light settings): 6.5 to 24 min each on 4 vCPUs, summing to 2.2 h.", "r²SCAN single point with band energies (10 atoms, 9×9×9 k-mesh, bands at 280 k-points, spin-polarised): 76 s on 4 vCPUs (AMD EPYC 9R45).", "Together these used 22 vCPU-hours and 6.1 min of an H100."]}}